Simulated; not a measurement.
{"formula": "BiNpO4(OH)2", "space_group": "P-1", "property": "refractive index and optical absorption", "method": {"name": "r²SCAN with spin–orbit coupling, by independent particles, with the shift that would give HSE06's gap without the coupling, and without excitons, local fields or phonons", "program": "dft", "known_error": "In our tests it missed 15 measured gaps of compounds of Tl, Pb or Bi by 0.4 eV on average, mostly too low, and eight refractive indices were 4% too high."}, "notes": ["Each transition is smeared by 0.1 eV, which limits how well an onset is placed.", "The remaining notes are on the crystal's structure and ground state.", "Where empty 5f levels set the gap, that in r²SCAN can be far narrower than a hybrid functional's, and we haven't tested it against measurement.", "With spin–orbit coupling a gap in r²SCAN is usually too narrow, so it needn't be nearer the real one than the gap without."], "caution": "Some of these results are doubtful; see the notes after them.", "structure": {"cell": {"a": 5.141, "b": 5.314, "c": 5.985, "alpha": 63.56, "beta": 68.2, "gamma": 64.37}, "sites": [["Bi", "1a", 0, 0, 0], ["Np", "1h", 0.5, 0.5, 0.5], ["O", "2i", 0.0842, 0.7395, 0.7409], ["O", "2i", 0.2735, 0.5634, 0.2781], ["O", "2i", 0.4172, 0.1382, 0.7213], ["H", "2i", 0.0988, 0.2624, 0.2697]], "relaxed_in": "r²SCAN", "starting_structure": "a calculated one from the Alexandria database"}, "values": {"refractive_index_at_long_wavelengths": 2.26, "electronic_permittivity": 5.12, "refractive_index_at_589_nm": 2.47, "refractive_index_at_589_nm_by_polarisation": {"at 52° from b": 2.17, "at 32° from a": 2.49, "at 38° from c": 2.71}, "birefringence_at_long_wavelengths": 0.377, "birefringence_at_589_nm": 0.547, "abbe_number": null, "onset_of_direct_absorption_at_1_per_μm_eV": 2.36, "onset_above_band_gap_eV": 0.09, "onset_of_direct_absorption_at_10_per_μm_eV": 3.14, "direct_absorption_at_589_nm_per_μm": 0, "efficiency_of_an_ideal_solar_cell_0.5_μm_thick_by_direct_absorption_percent": 14.3}, "ground_state": {"method": "r²SCAN", "program": "dft", "energy_above_hull_meV_per_atom": 75, "magnetic_order": "none"}, "notes_on_the_results": {"notes": ["Every transition is moved up by 1.55 eV, which without the coupling would make the least direct gap 2.45 eV, as in HSE06. The coupling narrows r²SCAN's least direct gap by 0.09 eV, to 0.81 eV, which the shift makes 2.36 eV. It narrows r²SCAN's band gap by 0.17 eV, and the same change turns the 2.45 eV in HSE06 into 2.27 eV.", "The polarisations' onsets lie close together: their spread, from where one reaches 1 per μm to where all do, is 0.07 eV.", "Up to 9 eV, the mean ε₂, smoothed by 0.1 eV, has 5 peaks, of which the lowest in energy and the most prominent are 1.5 at 2.6 eV, 4.0 at 4.7 eV, 5.3 at 7.0 eV and 5.0 at 7.9 eV.", "The mean index rises by 0.1316 from 656 to 486 nm, for an Abbe number of 11.2, which doesn't count, since the crystal absorbs at or near those wavelengths.", "Sunlight (AM1.5G) offers 9.4 mA/cm² above the band gap of 2.27 eV, of which a film 500 nm thick on a mirror, with no reflection at its front, absorbs 7.9 by direct transitions. With only the radiative loss of a perfect absorber with that gap, a film's efficiency would be 14.3%. That is as uncertain as the absorption near the edge.", "Without the coupling, by the same functional and shift, absorption would reach 1 per μm at 2.96 eV, which is 0.51 eV above its band gap of 2.45 eV; the spread between polarisations would be 0.29 eV; the index at 589 nm would be 2.35; a film's efficiency would be 5.4%.", "With an empty 5f shell, the real absorption can begin far under HSE06's gap. UO₃'s begins about 1 eV under it (Wei et al., Chem. Sci. 16, 6744, 2025), and uranyl salts absorb from 2.5 eV (Skrodzki et al., Sci. Rep. 8, 11629, 2018), though our HSE06 gives UO₂F₂ a gap of 5.0 eV. The shift exceeds the unshifted direct gap with the coupling, so the strength of the absorption near the edge is uncertain. r²SCAN misplaces the f levels of Np, so the transitions from or to them are unreliable.", "HSE06's own gap with the coupling is 2.04 eV, where this spectrum takes 2.27."]}, "run_times": {"this_property": ["r²SCAN single point (10 atoms, 80 k-points): 17 s on 4 vCPUs (Intel Xeon).", "HSE06 single point with band energies (10 atoms, 150 k-points, bands at 9 k-points): 80 s on 16 vCPUs (AMD EPYC).", "r²SCAN+SOC single point with band energies (10 atoms, 144 k-points, with a search for the band edges over many further k-points): 51 s on 16 vCPUs (AMD EPYC).", "r²SCAN+SOC ground state and band symmetries (10 atoms, 6×6×6 k-mesh): 23 s on 16 vCPUs (AMD EPYC).", "r²SCAN+SOC single point with independent-particle optics (10 atoms, 294 k-points, 2,352-point k-mesh for the optics, 82 empty bands): 36 min on 16 vCPUs (Intel Xeon).", "r²SCAN single point with independent-particle optics, 2 runs (10 atoms, 294 k-points, 41 empty bands): 56 s (2,352-point k-mesh for the optics) and 62 s (k·p interpolation between the k-points) on 16 vCPUs (AMD EPYC).", "Together these used 11 vCPU-hours."]}}